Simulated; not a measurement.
{"formula": "Ba12Au6N", "space_group": "R-3", "property": "plasma frequency and Fermi velocity", "method": {"name": "r²SCAN", "program": "The DFT code and BoltzTraP2 26.3.1", "known_error": "In our tests on 28 metals, its plasma frequencies missed the measured ones by 13% in the median and were mostly too high, most of all in the magnets Fe and FeSn, at 1.7 and 2.6 times the measured."}, "notes": ["BoltzTraP2 interpolated the bands from 1136 irreducible k-points. The sums over the Fermi surface are at 300 K, without spin–orbit coupling. The plasma frequency is Drude's, unscreened. All electrons are taken to have one mean free path λ, which isn't calculated. Correlations that make electrons heavier are left out."], "structure": {"cell": {"a": 14.13, "c": 13.55}, "sites": [["Ba", "18f", 0.0297, 0.2207, 0.3978], ["Ba", "18f", 0.0439, 0.185, 0.8886], ["Au", "18f", 0.0528, 0.2725, 0.6482], ["N", "3a", 0, 0, 0]], "relaxed_in": "r²SCAN", "starting_structure": "a calculated one from the Alexandria database"}, "values": {"plasma_frequency_eV": 1.36, "rms_fermi_velocity_1e5_m_per_s": 2.1, "resistivity_times_mean_free_path_1e-16_ohm_m2": 59.5, "lowest_plasma_frequency_eV": 1.26, "highest_plasma_frequency_eV": 1.55, "resistivity_times_mean_free_path_along_best_axis_1e-16_ohm_m2": 48.2, "resistivity_times_mean_free_path_along_worst_axis_1e-16_ohm_m2": 67.3}, "ground_state": {"method": "r²SCAN", "program": "dft", "energy_above_hull_meV_per_atom": 23, "magnetic_order": "none"}, "notes_on_the_results": {"notes": ["The plasma frequency is 1.26 eV in the ab plane and 1.55 along c, with a root mean square of 1.36. On their own k-mesh, these sums have 0.66 states per eV and atom at the Fermi level.", "The resistivity times λ is 67.3 × 10⁻¹⁶ Ω m² in the ab plane and 48.2 along c, with a harmonic mean of 59.5."]}, "run_times": {"this_property": ["r²SCAN single point with band energies, 10 runs (19 atoms, 81 k-points): from 18 s (bands at 23 k-points) to 2.1 min (bands at 320 k-points) on 16 vCPUs, summing to 14 min.", "BoltzTraP2, band interpolation and Boltzmann transport, 5 runs (19 atoms): from 2 s (10 bands, 23 irreducible k-points) to 8 s (11 bands, 1,136 irreducible k-points) on 4 vCPUs (AMD EPYC), summing to 17 s.", "Together these used 3.7 vCPU-hours."]}}